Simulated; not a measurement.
{"series": "In in place of Al at the dislocations of AlAs", "what_changes": "the dislocation", "about": "These values are gathered from the members' own records, and the series may have further members that aren't given here. A pair of members is compared in the methods that have both. The methods disagree on it if two put it in opposite orders, each by more than any stated margin, and it's otherwise too close to tell if one is within that margin. Signs are counted likewise. A percentage is null where the mean size is within the margin. Agreement between methods doesn't show that they're right.", "quantities": [{"quantity": "the binding energy at the best place found, with the Fermi level at mid-gap unless a note says otherwise, in eV (positive for attraction)", "methods_and_checks": ["Plane-wave PAW DFT, on periodic arrays of dislocations 1 to 4 nm apart. r²SCAN relaxed the structures, and the other methods are single points. This kind of calculation missed its small check against measurements. In Si, r²SCAN binds neutral O 44% and neutral B 90% more strongly than measured, and neutral Au 53% more weakly, though measurements average over sites. A weaker check of sites, mostly against images of nitride alloys, passed with 9 of 10: in eight cases in GaN, AlN and diamond (four from one experiment) r²SCAN puts the solute on the observed side of the core, as its size alone would, and in GaN it picks the dislocation that gathers more Al, but not the one that gathers more Mg. Binding energies in other hosts, and the charge levels, are unchecked."], "members": [{"member": "90° Shockley partial (Al core; double period)", "r²SCAN": 0.35, "HSE06": 0.3, "dielectric-dependent r²SCAN hybrid": 0.34}, {"member": "90° Shockley partial (As core; double period)", "note": "Its record lists doubts."}, {"member": "30° Shockley partial (Al core)", "r²SCAN": 0.21, "HSE06": 0.18, "dielectric-dependent r²SCAN hybrid": 0.2}, {"member": "30° Shockley partial (As core)", "r²SCAN": 0.19, "HSE06": 0.19, "dielectric-dependent r²SCAN hybrid": 0.19}, {"member": "perfect 60° dislocation (Al core)", "r²SCAN": 0.58, "HSE06": 0.54, "dielectric-dependent r²SCAN hybrid": 0.56}, {"member": "perfect 60° dislocation (As core)", "r²SCAN": 0.41, "HSE06": 0.41, "dielectric-dependent r²SCAN hybrid": 0.42}]}]}